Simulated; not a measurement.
{"formula": "NaYTe4O10", "space_group": "P4_2/nbc", "property": "the gap in a hybrid made for molecules, with unscreened exchange at long range", "method": {"name": "a long-range corrected hybrid, starting from the crystal as relaxed in r²SCAN", "program": "dft", "settings": {"hybrid": "LC-wPBE"}, "run_in": "LC-ωPBE", "as_run": ["The DFT code calculated the crystal as relaxed in r²SCAN, with no atom moved, in LC-ωPBE, which has no exact exchange at short range and 100% at long range, on PBE."], "in_general": "CAM-B3LYP (Yanai et al., 2004) and LC-ωPBE (Vydrov and Scuseria, 2006) lack a crystal's screening. Spin–orbit coupling and zero-point motion are left out. Allowing for those, in our tests CAM-B3LYP's gaps were 1 to 3 eV too wide in semiconductors and main-group oxides, and LC-ωPBE's 4 to 5, reaching 5 and 7 with partly filled d shells. CAM-B3LYP was within about 1 eV in alkali halides and alkaline-earth fluorides. The DFT code gives the levels and the moments. Our own scripts find the band edges, taking levels between the k-mesh's points from a like hybrid of shorter range."}, "notes": ["The DFT code calculated the crystal as relaxed in r²SCAN, with no atom moved, in LC-ωPBE, which has no exact exchange at short range and 100% at long range, on PBE."], "values": {"band_gap_by_LC-ωPBE_in_eV": 9.68}, "structure": {"origin_choice": 2, "cell": {"a": 8.987, "c": 13.429}, "sites": [["Na", "4c", 0.25, 0.25, 0.25], ["Y", "4a", 0.25, 0.25, 0], ["Te", "16k", 0.0343, 0.5574, 0.1208], ["O", "8j", 0.5473, 0.5473, 0.25], ["O", "16k", 0.0299, 0.1245, 0.9477], ["O", "16k", 0.0936, 0.1695, 0.3716]], "relaxed_in": "r²SCAN", "starting_structure": "a measured one from the Crystallography Open Database"}, "notes_on_the_results": {"notes": ["Band gap (LC-ωPBE): 9.68 eV, direct, at Γ. The valence bands are as high at a point near k = (0, 0, 0.22), to within 0.01 eV. r²SCAN's own gap is 3.74 eV, and direct. Here k is in the reciprocal axes of the conventional cell."]}, "run_times": {"this_calculation": ["LC-ωPBE single point (64 atoms, 8 k-points): 17 min on 32 vCPUs (Intel Xeon).", "The DFT code, double-range-separated hybrid single point with band energies (64 atoms, 8 k-points, bands at 4 k-points): 4.7 min on 32 vCPUs (AMD EPYC).", "Together these used 11 vCPU-hours."]}}